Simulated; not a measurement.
{"formula": "W2CoRh5", "space_group": "Amm2", "property": "orbital make-up of the electronic states", "method": {"name": "r²SCAN, with Löwdin's projections of the states", "program": "our DFT code", "known_error": "In our tests on 61 crystals, our DFT code and VASP agreed within 0.05 eV on a centre and 1 point on a share nine times in ten, but another choice of orbitals often changes a share by 10 to 60% of itself, and typically moves a centre by 0.1 eV, or by 0.3 for an early metal's d and 0.7 for a metal's p."}, "notes": ["Our DFT code projects the states on free atoms' orbitals, made orthogonal by Löwdin's method, and our own script averages over energy, so counts and shares are approximate.", "A shell's centre is the mean energy of the middle 80% of its filled states, over all its element's atoms, and its marks are the means around their 10% and 90% points. Its count includes its share of the bonds, so a formally empty shell has one too.", "Energies are from the Fermi level, and states are counted down to −12 eV, or −17 for W 5d. A shell may have gaps between its marks, so its centre is a mean and needn't be a level. Weight in a distant band can pull a mark far out, and the centre too.", "Densities of states are of both spins, and are converged to about 5%, except beside narrow peaks and in dips. Those at the Fermi level are averaged over about 0.1 eV, so beside a steep edge they take in its tail.", "The rest of the states lies in shells that aren't named, such as most elements' outer s, or in no orbital, as between the atoms. Most metals' empty p shells aren't projected on, so their neighbours' counts and shares take in part of that weight.", "These states are calculated without spin–orbit coupling, which would split W 5d.", "The remaining notes are on the crystal's structure and ground state.", "r²SCAN puts the magnetic metals Cr, Fe and Co too low in energy beside many of their compounds, so one that has been made can seem unstable, most of all where that element is among its competing phases.", "r²SCAN can give a metal moments that are too large, or that the real one lacks, and can choose the wrong order."], "values": {"filled_shells": {"W 5d": {"electrons_per_atom": 4.8, "centre_eV": -3.55, "lower_mark_eV": -6.0, "upper_mark_eV": -1.0}, "Co 3d": {"electrons_per_atom": 7.7, "centre_eV": -2.54, "lower_mark_eV": -4.8, "upper_mark_eV": -0.8}, "Rh 4d": {"electrons_per_atom": 8.2, "centre_eV": -3.46, "lower_mark_eV": -5.8, "upper_mark_eV": -1.2}}, "states_at_the_fermi_level_per_eV_per_atom": 0.48, "mean_states_per_eV_per_atom_in_ranges_from_the_fermi_level": {"−1.5 to 0 eV": 0.88, "−0.3 to 0 eV": 0.5, "0 to 0.3 eV": 0.59, "0 to 1.5 eV": 0.9}, "shares_at_the_fermi_level_percent": {"Rh 4d": 57, "W 5d": 18, "Co 3d": 16, "the rest": 9}, "states_at_the_fermi_level_per_eV_per_atom_of_its_element": {"W 5d": 0.34, "Co 3d": 0.63, "Rh 4d": 0.44}}, "structure": {"cell": {"a": 4.322, "b": 5.424, "c": 9.377}, "sites": [["W", "2a", 0, 0, 0], ["W", "2b", 0.5, 0, 0.3376], ["Co", "2a", 0, 0, 0.5007], ["Rh", "2b", 0.5, 0, 0.8317], ["Rh", "4d", 0, 0.25, 0.2524], ["Rh", "4e", 0.5, 0.247, 0.5797]], "relaxed_in": "r²SCAN", "starting_structure": "a calculated one from the Open Quantum Materials Database"}, "ground_state": {"method": "r²SCAN", "program": "our DFT code", "energy_above_hull_meV_per_atom": 23, "magnetic_order": "ferromagnetic"}, "notes_on_the_results": {"notes": ["Within 1.5 eV of the Fermi level the density of states, per eV and atom and averaged over about 0.1 eV, is highest (1.34) at the lower end of that range. Within 1.5 eV of the Fermi level it is lowest (0.48) at −0.05 eV."]}, "run_times": {"this_property": ["Our DFT code, r²SCAN single point with density of states (8 atoms, 8×8×8 k-mesh, 2,940-point k-mesh for the density of states, spin-polarised): 1.8 min on 16 vCPUs (AMD EPYC)."]}}